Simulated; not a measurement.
{"formula": "La5NiIn2", "space_group": "Pbam", "property": "Bader charges", "method": {"name": "r²SCAN, with Bader's analysis of the density", "program": "our DFT code", "known_error": "In our tests on over 100 crystals, our DFT code's and VASP's mean charges of an element differed by 0.01 e in the median, and by about 0.3 e at most, in perchlorates, where our DFT code's match a calculation with all the electrons."}, "notes": ["Sites are numbered by element in the order of the structure's list, and are given only where an element's atoms differ by 0.05 e or more.", "A Bader charge is not an oxidation state: in a salt it's usually smaller, and in an alloy it also counts how the atoms share the space.", "Our own script averages the atoms' charges, and gives any maximum of the density on a bond between two like atoms of a non-metal or metalloid to those atoms.", "Electrons between the atoms, as in an electride, count as an atom's unless the density has a maximum there."], "values": {"mean_charges_e": {"La": 1.05, "Ni": -1.76, "In": -1.73}, "charges_of_unlike_sites_e": {"La1": 0.95, "La2": 1.11, "La3": 1.03}, "mean_basin_volumes_Å3": {"La": 28.2, "Ni": 29.6, "In": 40.8}}, "structure": {"cell": {"a": 7.847, "b": 12.774, "c": 5.036}, "sites": [["La", "2a", 0, 0, 0], ["La", "4g", 0.118, 0.3026, 0], ["La", "4h", 0.1814, 0.5757, 0.5], ["Ni", "2c", 0, 0.5, 0], ["In", "4h", 0.0946, 0.8364, 0.5]], "relaxed_in": "r²SCAN", "starting_structure": "a calculated one from the Alexandria database"}, "ground_state": {"method": "r²SCAN", "program": "our DFT code", "energy_above_hull_meV_per_atom": 38, "magnetic_order": "none"}, "run_times": {"this_property": ["Our DFT code, r²SCAN single point with Bader charges (16 atoms, 180 k-points): 32 s on 16 vCPUs (AMD EPYC)."]}}